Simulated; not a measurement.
{"formula": "GdP5", "space_group": "P2_1/m", "property": "band gap", "method": {"name": "HSE06, without phonons or spin–orbit coupling", "program": "dft"}, "notes": ["Whether the gap is direct is judged in the zone of the magnetic cell, which is twice as large as the crystal's primitive cell and folds its bands.", "HSE06 with spin–orbit coupling isn't set up here for magnets.", "The remaining notes are on the crystal's structure and ground state.", "r²SCAN can choose the wrong magnetic order, or give one to a crystal that really has none."], "values": {"band_gap_eV": 0.62, "gap_type": "indirect", "least_direct_gap_eV": 0.81, "band_gap_with_spin_orbit_eV": null}, "structure": {"cell": {"a": 4.987, "b": 9.468, "c": 5.395, "beta": 102.36}, "sites": [["Gd", "2e", 0.0059, 0.25, 0.3493], ["P", "2e", 0.2844, 0.25, 0.898], ["P", "4f", 0.2897, 0.5298, 0.4025], ["P", "4f", 0.3844, 0.5914, 0.0454]], "relaxed_in": "r²SCAN", "starting_structure": "a measured one from the Crystallography Open Database"}, "ground_state": {"method": "r²SCAN", "program": "dft", "energy_above_hull_meV_per_atom": 0, "band_gap_eV": 0.27, "magnetic_order": "antiferromagnetic"}, "notes_on_the_results": {"on_the_method": {"known_error": "In our tests on 27 semiconductors to which it gave under 1 eV, HSE06 missed the measured gap by 0.2 eV on average."}}, "run_times": {"this_property": ["HSE06 single point with band energies, 2 runs (24 atoms, 16 k-points, spin-polarised): 49 s (bands at 5 k-points) and 57 s (bands at 3 k-points) on 16 vCPUs (AMD EPYC).", "PBEsol+U single point, 2 runs (24 atoms, 6 k-points, spin-polarised): 10 s each on 4 vCPUs (AMD EPYC).", "PBEsol+U search for the lowest filling of the orbitals (24 atoms, 6 k-points, spin-polarised, light settings): 33 s on 4 vCPUs (AMD EPYC).", "HSE06 single point with band energies (24 atoms, 16 k-points, bands at 3 k-points, spin-polarised): 6.7 min on 16 vCPUs (AMD EPYC).", "Together these used 2.3 vCPU-hours."]}}